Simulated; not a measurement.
{"formula": "CaAu2Al3", "space_group": "C2/m", "property": "relaxed structure and formation energy", "method": {"name": "r²SCAN", "program": "our DFT code", "known_error": "On alloys and other crystals with few anions or none in our tests, it missed measured formation enthalpies by 0.05 eV per atom and volumes by 1.5% on average. Its competing phases and elements may have used any of our builds. Put on one zero, their energies agreed within 0.13 meV per atom in nine of ten, but about one magnetic run in fifty ended in another state."}, "notes": ["A learned potential took the relaxation's first steps, and DFT finished it. No distortion of lower symmetry was looked for, except any that an order of spins or orbitals brings, so the crystal may be unstable against one.", "The values with spin–orbit coupling rest on a further run, with no atom moved. All the others leave it out. In our tests on six compounds, our DFT code and VASP differed by 0.01 eV per atom on average in the coupling's effect on the formation energy.", "The hull is built from a list of measured and predicted phases of these elements, in the same method. Most of those were relaxed by a learned potential and then loosely by DFT, which in a few left the potential's cell as it was.", "In our tests the cohesive energies of 22 transition metals missed by 0.4 eV per atom on average, and a compound carries its elements' errors in proportion.", "The states at the Fermi level are averaged over about 0.1 eV.", "A label such as Ca1 counts that element's sites, in the structure's order.", "The formation energy is relative to fcc Ca, fcc Au and fcc Al.", "Our list of phases has no other structure of this formula, so none was compared."], "structure": {"cell": {"a": 16.853, "b": 4.203, "c": 10.328, "beta": 107.34}, "sites": [["Ca", "2a", 0, 0, 0], ["Ca", "4i", 0.1563, 0, 0.7042], ["Au", "4i", 0.1998, 0, 0.1284], ["Au", "4i", 0.3578, 0, 0.5432], ["Au", "4i", 0.4725, 0, 0.2174], ["Al", "2d", 0, 0.5, 0.5], ["Al", "4i", 0.0415, 0, 0.3595], ["Al", "4i", 0.2125, 0, 0.3863], ["Al", "4i", 0.3272, 0, 0.0339], ["Al", "4i", 0.3719, 0, 0.7998]], "relaxed_in": "r²SCAN", "before_relaxation": {"source": "a calculated one from the Alexandria database", "space_group": "C2/m", "cell": {"a": 17.052, "b": 4.202, "c": 10.42, "beta": 106.78}, "sites": [["Ca", "2a", 0, 0, 0], ["Ca", "4i", 0.1561, 0, 0.7034], ["Au", "4i", 0.2003, 0, 0.1292], ["Au", "4i", 0.3574, 0, 0.5402], ["Au", "4i", 0.4707, 0, 0.2136], ["Al", "2d", 0, 0.5, 0.5], ["Al", "4i", 0.0413, 0, 0.3578], ["Al", "4i", 0.2127, 0, 0.3857], ["Al", "4i", 0.3271, 0, 0.0336], ["Al", "4i", 0.3733, 0, 0.7989]]}}, "values": {"formation_energy_eV_per_atom": -0.615, "energy_above_hull_meV_per_atom": 23, "cohesive_energy_eV_per_atom": 3.9, "band_gap_eV": 0.0, "states_at_fermi_level_per_eV_per_atom": 0.35, "unenhanced_sommerfeld_coefficient_mJ_per_K2_per_mol_of_atoms": 0.83, "density_g_per_cm3": 7.35, "volume_Å3_per_atom": 19.4, "magnetic_order": "none", "formation_energy_with_spin_orbit_eV_per_atom": -0.644, "band_gap_with_spin_orbit_eV": 0.0, "states_at_fermi_level_with_spin_orbit_per_eV_per_atom": 0.34, "dimensions_of_bonding": 3, "is_polar": false, "nearest_neighbours_Å": {"Au–Al": 2.5, "Ca–Al": 3.2, "Ca–Au": 3.21}, "neighbours": {"Ca1": "6 Au (4 at 3.21 and 2 at 3.23 Å) and 10 Al (4 at 3.27, 2 at 3.57 and 4 at 3.69 Å)", "Ca2": "11 Al at 3.20 to 3.75 Å and 6 Au (2 at 3.26, 2 at 3.28 and 2 at 3.29 Å)", "Au1": "6 Al (2 at 2.61 and 4 at 2.64 Å) and 3 Ca (1 at 3.23 and 2 at 3.28 Å)", "Au2": "7 Al at 2.50 to 2.70 Å, 1 Au at 3.17 Å and 2 Ca at 3.26 Å", "Au3": "5 Al at 2.61 to 2.82 Å, 1 Au at 3.17 Å and 4 Ca (2 at 3.21 and 2 at 3.29 Å)", "Al1": "4 Au (2 at 2.56 and 2 at 2.82 Å), 4 Al at 2.76 Å and 4 Ca at 3.53 Å", "Al2": "4 Au (2 at 2.63 and 2 at 2.70 Å), 6 Al (3 at 2.76 to 2.81 and 3 at 3.27 to 3.58 Å) and 3 Ca (1 at 3.20, 1 at 3.51 and 1 at 3.57 Å)", "Al3": "4 Au (1 at 2.50, 1 at 2.61 and 2 at 2.62 Å), 5 Al (1 at 2.81, 2 at 2.92 and 2 at 3.12 Å) and 3 Ca (2 at 3.38 and 1 at 3.68 Å)", "Al4": "4 Au (2 at 2.61 and 2 at 2.64 Å), 1 Al at 2.74 Å and 5 Ca (2 at 3.37, 2 at 3.69 and 1 at 3.75 Å) [2 more Al at 3.25 Å]", "Al5": "4 Au (1 at 2.59, 2 at 2.64 and 1 at 2.68 Å), 5 Al (1 at 2.74, 2 at 2.92 and 2 at 3.27 Å) and 3 Ca (2 at 3.27 and 1 at 3.47 Å)"}, "lowest_mixture_of_other_formulas": [{"formula": "Ca4Au9Al13", "space_group": "P-6m2", "share_of_atoms": 0.788, "formation_energy_eV_per_atom": -0.639, "structure_is_by_analogy": true}, {"formula": "Ca2Au3Al4", "space_group": "Pnma", "share_of_atoms": 0.136, "formation_energy_eV_per_atom": -0.687, "structure_is_by_analogy": true}, {"formula": "CaAuAl3", "space_group": "I4mm", "share_of_atoms": 0.076, "formation_energy_eV_per_atom": -0.54, "structure_is_from": "the Materials Project"}], "energy_above_that_mixture_meV_per_atom": 23}, "notes_on_the_results": {"notes": ["The relaxed crystal is itself among the listed phases, one from Alexandria.", "No lower state came from starting with parallel spins."]}, "run_times": {"relaxation_and_ground_state": ["The learned potential PET-MAD, first guess at the structure, which DFT may not use (18 atoms): 12 s on 4 vCPUs (AMD EPYC).", "Our DFT code, r²SCAN single point (18 atoms, 36 k-points, spin-polarised): 22 s on 4 vCPUs (AMD EPYC).", "Our DFT code, r²SCAN single point, 4 runs (18 atoms): from 10 s (120 k-points, light settings) to 21 s (288 k-points) on 16 vCPUs (AMD EPYC), summing to 58 s.", "Our DFT code, r²SCAN relaxation, 2 runs (18 atoms): 19 s (120 k-points, 5 steps) and 25 s (288 k-points, 4 steps) on 16 vCPUs (AMD EPYC).", "Our DFT code, r²SCAN single point with band energies (18 atoms, 144 k-points, bands at 229 k-points): 21 s on 16 vCPUs (AMD EPYC).", "Our DFT code, r²SCAN single point with density of states (18 atoms, 60 k-points, 480-point k-mesh for the density of states): 19 s on 16 vCPUs (AMD EPYC).", "Our DFT code, r²SCAN+SOC single point with density of states (18 atoms, 60 k-points, 480-point k-mesh for the density of states): 70 s on 16 vCPUs (AMD EPYC).", "Together these used 59 vCPU-minutes."]}}